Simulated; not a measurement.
{"formula": "CuGa2Se4", "space_group": "I-42m", "property": "relaxed structure and formation energy", "method": {"name": "r²SCAN", "program": "dft", "known_error": "On compounds other than oxides and halides in our tests, it missed measured formation enthalpies by 0.06 eV per atom and volumes by 1.6% on average. Its competing phases and elements may have used any of our builds. Put on one zero, their energies agreed within 0.13 meV per atom in nine of ten, but about one magnetic run in fifty ended in another state."}, "notes": ["A learned potential took the relaxation's first steps, and DFT finished it. No distortion of lower symmetry was looked for, except any that an order of spins or orbitals brings, so the crystal may be unstable against one.", "The hull is built from a list of measured and predicted phases of these elements, in the same method. Most of those were relaxed by a learned potential and then loosely by DFT, which in a few left the potential's cell as it was.", "In our tests the cohesive energies of 22 transition metals missed by 0.4 eV per atom on average, and a compound carries its elements' errors in proportion.", "The states at the Fermi level are averaged over about 0.1 eV.", "The formation energy is relative to fcc Cu, α-Ga and trigonal Se.", "Our list of phases has no other structure of this formula, so none was compared."], "structure": {"cell": {"a": 5.315, "c": 11.577}, "sites": [["Cu", "2a", 0, 0, 0], ["Ga", "4d", 0, 0.5, 0.25], ["Se", "8i", 0.2376, 0.2376, 0.3808]], "relaxed_in": "r²SCAN", "before_relaxation": {"source": "a calculated one from the Open Quantum Materials Database", "space_group": "I-42m", "cell": {"a": 5.349, "c": 11.577}, "sites": [["Cu", "2a", 0, 0, 0], ["Ga", "4d", 0, 0.5, 0.25], ["Se", "8i", 0.2336, 0.2336, 0.3833]]}}, "values": {"formation_energy_eV_per_atom": -0.545, "energy_above_hull_meV_per_atom": 35, "cohesive_energy_eV_per_atom": 3.36, "band_gap_eV": 0.0, "states_at_fermi_level_per_eV_per_atom": 0.57, "unenhanced_sommerfeld_coefficient_mJ_per_K2_per_mol_of_atoms": 1.33, "density_g_per_cm3": 5.27, "volume_Å3_per_atom": 23.36, "magnetic_order": "none", "dimensions_of_bonding": 3, "is_polar": false, "nearest_neighbours_Å": {"Cu–Se": 2.41, "Ga–Se": 2.42}, "neighbours": {"Cu": "4 Se at 2.41 Å [CuSe₄ tetrahedron]", "Ga": "4 Se at 2.42 Å [GaSe₄ tetrahedron, angles 102 to 113°]", "Se": "1 Cu at 2.41 Å and 2 Ga at 2.42 Å"}, "shortest_distances_of_other_pairs_Å": {"Ga–Ga": 3.76, "Cu–Ga": 3.93}, "lowest_mixture_of_other_formulas": [{"formula": "CuGaSe2", "space_group": "I-42d", "share_of_atoms": 0.571, "formation_energy_eV_per_atom": -0.575, "structure_is_from": "the Materials Project"}, {"formula": "Ga2Se3", "space_group": "Cc", "share_of_atoms": 0.357, "formation_energy_eV_per_atom": -0.704, "structure_is_from": "the Materials Project"}, {"formula": "Se", "share_of_atoms": 0.071}], "energy_above_that_mixture_meV_per_atom": 35}, "notes_on_the_results": {"notes": ["Through its 4 Se, Cu shares corners with 8 Ga. Through its 4 Se, Ga shares corners with 4 Cu and 4 Ga (Ga–Se–Ga 102°).", "The relaxed crystal is itself among the listed phases, one from OQMD.", "Weak moments appear on a coarse mesh of k-points, but not on the finest."]}, "run_times": {"relaxation_and_ground_state": ["The learned potential PET-MAD, first guess at the structure, which DFT may not use (7 atoms): 11 s on 4 vCPUs (AMD EPYC).", "r²SCAN single point, 10 runs: from 8 s (7 atoms, 200 k-points, light settings) to 43 s (7 atoms, 600 k-points, spin-polarised) on 4 vCPUs (AMD EPYC), summing to 3.5 min.", "r²SCAN single point (14 atoms, 128 k-points, spin-polarised, light settings): 13 s on 16 vCPUs (AMD EPYC).", "r²SCAN relaxation (7 atoms, 245 k-points, spin-polarised, 4 steps): 13 s on 16 vCPUs (AMD EPYC).", "r²SCAN single point with band energies (7 atoms, 288 k-points, bands at 153 k-points): 32 s on 4 vCPUs (AMD EPYC).", "Together these used 24 vCPU-minutes."]}}